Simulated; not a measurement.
{"formula": "GaSiAsSe", "space_group": "P3m1", "property": "one free layer's structure and bands, and the energy to peel it off the crystal", "method": {"name": "r²SCAN+rVV10, with HSE06 for the gap that is marked so", "program": "dft", "known_error": "In our tests its exfoliation energies lay within the wide scatter of measurements for three crystals and 35% under the one measurement for a fourth, the gaps of 11 monolayers were on average a fifth narrower than tunnelling spectra give on a substrate (which itself narrows them), and the ionisation energies of three dichalcogenides were within 0.15 eV of the usual values on a substrate, so that with the narrow gaps their affinities came out 0.4 to 0.6 eV too large, while wide-gap BN's ionisation energy was 1.5 eV too small. Those tests were all without HSE06."}, "notes": ["Here k is in the reciprocal vectors of the layer's cell.", "The layer is polar, so its ionisation energies and affinities are for its lower face and then its upper one, by the heights in its structure.", "The layer's values leave out spin–orbit coupling.", "The layer was relaxed with about 14 Å of vacuum between its images, keeping its symmetry, and wasn't tested for distortions or unstable vibrations. Its cell is converged to about 0.3% by its stress, with any steps made between relaxations in fixed cells.", "The space group and the ground state are the bulk crystal's, as are the sizes of the errors in the later notes, though their warnings about the method hold for the layer too."], "caution": "Some of these results are doubtful; see the notes after them.", "values": {"exfoliation_energy_meV_per_Å2": 15.3, "exfoliation_energy_meV_per_atom": 46, "exfoliation_energy_from_a_better_stacking_meV_per_Å2": 16.2, "layer_band_gap_eV": 2.29, "layer_gap_is_direct": false, "layer_least_direct_gap_eV": 2.76, "layer_valence_top_at": "a point near k = (0.08, 0.06)", "layer_conduction_bottom_at": "a point 0.9 of the way from Γ to M", "layer_band_gap_hse06_eV": 2.7, "layer_ionisation_energy_eV": [5.78, 6.01], "layer_electron_affinity_eV": [3.5, 3.73], "layer_step_in_vacuum_level_eV": 0.23, "layer_magnetic_order": "none", "layer_thickness_between_outermost_nuclei_Å": 4.61, "layer_strain_when_freed_percent": -0.2, "layer_spacing_in_the_crystal_Å": 7.94, "shortest_contact_between_layers_Å": 3.97}, "structure": {"free_layer": {"layer_group_in_its_standard_setting": "p3m1", "cell": {"a": 3.711, "b": 3.711, "gamma": 120.0}, "columns": ["element", "x", "y", "height_Å"], "atoms": [["Ga", 0.0, 0.0, -1.138], ["Si", 0.0, 0.0, 1.243], ["As", 0.6667, 0.3333, 2.306], ["Se", 0.3333, 0.6667, -2.306]], "relaxed_in": "r²SCAN+rVV10"}, "bulk_crystal": {"cell": {"a": 3.72, "c": 7.941}, "sites": [["Ga", "1a", 0, 0, 0], ["Si", "1a", 0, 0, 0.2999], ["As", "1b", "1/3", "2/3", 0.4336], ["Se", "1c", "2/3", "1/3", 0.8538]], "relaxed_in": "r²SCAN+rVV10", "starting_structure": "a calculated one from the Alexandria database"}}, "ground_state": {"method": "r²SCAN+rVV10", "program": "dft", "energy_above_hull_meV_per_atom": 39, "magnetic_order": "none"}, "notes_on_the_results": {"notes": ["By an estimate from runs of rigid layers, the crystal would gain 0.9 meV/Å² by sliding its layers to another stacking.", "Where the edges lie is less sure than the gap, since other valleys may come close.", "In HSE06, by the DFT code, at the same positions and without spin–orbit coupling or a dipole correction, the layer's gap is 2.70 eV, indirect by 0.47 eV. The crystal's gap in HSE06 is 1.45 eV.", "The shortest contact between the crystal's layers is As–Se, which may be partly a chemical bond, unlike those in the van der Waals crystals of our tests.", "The remaining notes are on the crystal's structure and ground state.", "At its size, the gap in r²SCAN+rVV10 is typically 20 to 40% too narrow, by our tests, and can be under half the real one."]}, "run_times": {"this_property": ["r²SCAN+rVV10 single point, 6 runs (4 atoms): from 6 s to 12 s (both of those: 144 k-points) on 4 vCPUs (AMD EPYC), summing to 52 s.", "r²SCAN+rVV10 relaxation in a fixed cell, 3 runs (4 atoms, 36 k-points, cell with vacuum, 5 steps): 10 to 15 s each on 4 vCPUs (AMD EPYC), summing to 35 s.", "r²SCAN+rVV10 single point with band energies, 2 runs (4 atoms, 36 k-points, cell with vacuum): 11 s (bands at 39 k-points) and 15 s (bands at 41 k-points) on 4 vCPUs (AMD EPYC).", "HSE06 single point with band energies, 2 runs (4 atoms): 17 s (36 k-points, bands at 4 k-points, cell with vacuum) and 19 s (196 k-points, bands at 3 k-points) on 16 vCPUs (AMD EPYC).", "Together these used 17 vCPU-minutes."]}}